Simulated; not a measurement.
{"formula": "La2AuScTe5", "space_group": "Cmc2_1", "property": "point defect", "of": {"defect": "La vacancy", "site": ["La", "4a", 0, 0.1242, 0.3813]}, "method": {"name": "r²SCAN+rVV10 supercell at one k-point, searched from several starting structures in PBEsol, corrected for its size, and set against HSE06's band edges", "program": "VASP 6.6.1, with our DFT code for the band edges and the permittivity, and pydefect 0.10.1 for the correction"}, "notes": ["The remaining notes are on the crystal's structure and ground state.", "The ground state's band edges weren't searched for again with spin–orbit coupling, so its gap with that may be too wide. The ground state's two gaps alone don't show whether spin–orbit coupling has inverted the bands.", "Without spin–orbit coupling, a narrow gap in r²SCAN+rVV10 of a compound of Sb, Te, Hg or Tl can be too wide as well as too narrow."], "caution": "Some of these results are doubtful; see the notes after them.", "structure": {"cell": {"a": 4.347, "b": 18.966, "c": 12.997}, "sites": [["La", "4a", 0, 0.115, 0], ["La", "4a", 0, 0.1242, 0.3813], ["Au", "4a", 0, 0.4252, 0.2371], ["Sc", "4a", 0, 0.1871, 0.6803], ["Te", "4a", 0, 0.042, 0.6249], ["Te", "4a", 0, 0.2898, 0.0283], ["Te", "4a", 0, 0.3007, 0.343], ["Te", "4a", 0, 0.3484, 0.6885], ["Te", "4a", 0, 0.499, 0.9164]], "relaxed_in": "r²SCAN+rVV10", "starting_structure": "a calculated one from the Alexandria database"}, "values": {"host_band_gap_eV": 0.45, "stable_charges": [0, -1, -2, -3], "transition_levels": [{"charges": "0/-1", "above_valence_band_eV": 0.01, "below_conduction_band_eV": 0.44, "kind": "shallow acceptor"}, {"charges": "-1/-2", "above_valence_band_eV": 0.03, "below_conduction_band_eV": 0.42, "kind": "shallow acceptor"}, {"charges": "-2/-3", "above_valence_band_eV": 0.07, "below_conduction_band_eV": 0.37, "kind": "shallow acceptor"}], "formation_energy_with_fermi_level_at_valence_band_top_eV": {"0": 1.01, "-1": 1.02, "-2": 1.05, "-3": 1.12}, "formation_energy_with_fermi_level_in_mid_gap_eV": 0.45, "growth_for_these_energies": {"favours_the_defect": "most", "chemical_potentials_from_elements_at_0_K_eV": {"La": -4.27}, "in_equilibrium_with": ["the phases into which the crystal would decompose, in its place", "solid LaTe₂ from the Materials Project", "solid Sc₂Te₃ from the Materials Project", "solid La₃ScTe₆ (structure by analogy)"]}}, "ground_state": {"method": "r²SCAN+rVV10", "program": "our DFT code", "energy_above_hull_meV_per_atom": 37, "magnetic_order": "none"}, "notes_on_the_results": {"notes": ["Charges from +1 to −3 were calculated, in a supercell of 54 atoms whose images lie 11.5 Å apart. There, at one mean-value k-point, away from Γ, VASP relaxed 46 defect structures with PBEsol, and then, with r²SCAN+rVV10, the best at each charge that the defect held. A relaxation stops, often at its first step in the second functional, once it is predicted to gain under 4 meV more in the first or 8 meV in the second, and that gain is counted. One that runs out of steps may have up to 50 meV left. The size correction (after Kumagai and Oba) uses a static permittivity taken as 21 to 22 by axis. In our DFT code's perturbation theory with r²SCAN a polar vibration is too near zero in frequency to fix the permittivity, and that vibration is taken as real and very soft. That functional gives this crystal a direct gap of only 0.16 eV, so the permittivity is a rough one, from a coarse k-mesh that avoids the points of high symmetry. Of two sites it is on the one that is lowest at a charge of −3, by 0.00 eV in PBEsol. Its other charges were started only there, and on another site its levels may differ.", "Aligned by the mean electrostatic potential, HSE06's valence-band top lies 0.16 eV below r²SCAN+rVV10's, and its conduction-band bottom 0.14 eV above r²SCAN+rVV10's, whose gap is 0.15 eV with the supercell's settings. These values leave out spin–orbit coupling, which hardly changes the ground state's gap. Unless it is said below, a deep level stays put while those edges move, so its depth changes by that edge's shift.", "The level (0/−1) is shallow: no deeper state of its hole was found by a search that began in PBEsol, and a hydrogen-like model with a calculated band mass of 0.28 free-electron masses binds it by under 0.01 eV. The level (−1/−2) is shallow: no deeper state of its hole was found by a search that began in PBEsol, and a hydrogen-like model with a calculated band mass of 0.28 free-electron masses binds it by roughly 0.033 eV. The level (−2/−3) is shallow: no deeper state of its hole was found by a search that began in PBEsol, and a hydrogen-like model with a calculated band mass of 0.28 free-electron masses binds it by roughly 0.074 eV.", "At a charge of −3, its 8 nearest Te (at first 3.22 to 3.53 Å away) move by under 0.05 Å on average.", "These energies put the crystal 37 meV per atom above its competing phases of other formulas, so it is taken as level with them, which narrows the chemical potentials' range or fixes them.", "At a charge of −1 or above, the vacancy's holes can bond the anions around it in many ways. So further starting structures brought those anions together, or moved one towards the empty site. The most promising new structures, if any, were also relaxed in r²SCAN+rVV10, and count where it finds them clearly lower. A still lower one isn't ruled out. Much of the conduction-band bottom lies on La, whose 4f levels r²SCAN+rVV10 misplaces, so the defect's levels are less sure than usual.", "With the Fermi level at the valence-band top, the formation energy is 2.52 eV at a charge of +1. By these runs that charge is never stable, and in a larger cell the defect may not keep it.", "With the Fermi level less than 0.07 eV below the conduction-band bottom its energy is below zero, so it would form until it had pushed the Fermi level back.", "The size correction reaches 1.5 eV, so the energy at a charge of −3 is less sure."], "on_the_method": {"known_error": "This sort of defect wasn't checked systematically, but donors' levels deeper than 0.1 eV were 0.4 eV from measured ones on average, and anion vacancies' 0.6 eV; formation energies were 0.5 eV off for Schottky and Frenkel pairs, nearly all in halides, and a like calculation of neutral oxygen vacancies was 0.8 eV off."}}, "run_times": {"this_property": ["Our DFT code, r²SCAN single point, 2 runs (18 atoms): 29 s (20 k-points) and 60 s (80 k-points) on 4 vCPUs (AMD EPYC).", "Our DFT code, r²SCAN single point with band energies, 2 runs (18 atoms, 80 k-points): 11 s (bands at 4 k-points) and 44 s (bands at 69 k-points) on 16 vCPUs (AMD EPYC).", "Our DFT code, r²SCAN single point with band energies (18 atoms, 60 k-points, bands at 4 k-points): 58 s on 4 vCPUs (Intel Xeon).", "Our DFT code, HSE06 single point (18 atoms, 48 k-points): 9.2 min on 32 vCPUs (Intel Xeon).", "Our DFT code, HSE06 single point with band energies (18 atoms, 48 k-points, bands at 4 k-points): 20 min on 32 vCPUs (Intel Xeon).", "Our DFT code, r²SCAN DFPT permittivity and Born charges with their ground state (18 atoms, 20 k-points): 5.5 min on 16 vCPUs (AMD EPYC).", "Our DFT code, r²SCAN DFPT Γ-point phonons with their ground state (18 atoms, 20 k-points): 52 min on 16 vCPUs (AMD EPYC).", "pydefect, finite-size charge corrections, 49 runs: 1 to 4 s each on 4 vCPUs, summing to 59 s.", "Its runs, timed or not, include those on the perfect crystal, and any on an element, but not those behind its hull of competing phases."]}}